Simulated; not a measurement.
{"formula": "YAuTe2", "space_group": "Cm", "property": "refractive index and optical absorption", "method": {"name": "r²SCAN+rVV10 by independent particles, moved to HSE06's gap, without excitons, local fields, phonons or spin–orbit coupling", "program": "dft", "known_error": "In our tests on 54 crystals with direct gaps over 1.2 eV, it missed the refractive index measured below the gap by 3% on average, while Abbe numbers were about a quarter too high, and absorption near the edge was often only half the measured."}, "notes": ["If p, d or f levels of Au and Te form a band edge, spin–orbit coupling mixes them, which can brighten a weak or forbidden transition, though not one that parity forbids, and can shrink the spread between polarisations.", "The remaining notes are on the crystal's structure and ground state.", "The ground state's two gaps alone don't show whether spin–orbit coupling has inverted the bands.", "Without spin–orbit coupling, a narrow gap in r²SCAN+rVV10 of a compound of Sb, Te, Hg or Tl can be too wide as well as too narrow.", "With spin–orbit coupling a gap in r²SCAN+rVV10 is usually too narrow, unless the bands are inverted, so it needn't be nearer the real one than the gap without."], "caution": "Some of these results are doubtful; see the notes after them.", "values": {"refractive_index_at_long_wavelengths": 3.29, "electronic_permittivity": 10.8, "refractive_index_at_589_nm": 3.77, "refractive_index_at_589_nm_by_polarisation": {"along b": 3.5, "at 8° from a": 3.8, "nearly perpendicular to the ab plane": 3.99}, "birefringence_at_long_wavelengths": 0.184, "birefringence_at_589_nm": 0.492, "abbe_number": null, "onset_of_direct_absorption_at_1_per_μm_eV": 0.9, "onset_above_band_gap_eV": 0.3, "onset_of_direct_absorption_at_10_per_μm_eV": 1.91, "direct_absorption_at_589_nm_per_μm": 17, "efficiency_of_an_ideal_solar_cell_0.5_μm_thick_by_direct_absorption_percent": 14.3}, "structure": {"cell": {"a": 15.996, "b": 4.268, "c": 7.749, "beta": 115.49}, "sites": [["Y", "2a", 0, 0, 0], ["Y", "2a", 0.2608, 0, 0.3133], ["Au", "2a", 0.3444, 0, 0.7452], ["Au", "2a", 0.6097, 0, 0.3133], ["Te", "2a", 0.1514, 0, 0.5552], ["Te", "2a", 0.4039, 0, 0.1285], ["Te", "2a", 0.6488, 0, -0.0013], ["Te", "2a", 0.9035, 0, 0.5716]], "relaxed_in": "r²SCAN+rVV10", "starting_structure": "a calculated one from the Alexandria database"}, "ground_state": {"method": "r²SCAN+rVV10", "program": "dft", "energy_above_hull_meV_per_atom": 43, "magnetic_order": "none"}, "notes_on_the_results": {"notes": ["Every transition is moved up by 0.34 eV, which makes the least direct gap 0.84 eV, as in HSE06. The band gap in HSE06 is 0.60 eV, and without phonons nothing is absorbed between the two.", "The transition across r²SCAN+rVV10's least direct gap, at Γ, is weak: its Kane energy 2|p|²/m is 0.29 eV, as a mean over polarisations. The first transition at that point whose mean Kane energy is 1 eV or more lies 0.95 eV higher.", "Some polarisation reaches 1 per μm at 0.85 eV, and at 1.32 eV all of them do, a spread of 0.47 eV. The first polarisation lies along b and the last at 47° from c, 90° apart.", "Up to 8 eV, the mean ε₂, smoothed by 0.1 eV, has a peak of 14 at 3.3 eV.", "Light of 589 nm lies above the direct gap, so the index there is the real part of a complex one, which we haven't tested and which can change fast with the wavelength. The mean index rises by 0.0229 from 656 to 486 nm, for an Abbe number of 120.7, which doesn't count, since the crystal absorbs at or near those wavelengths.", "Sunlight (AM1.5G) offers 62.1 mA/cm² above the band gap of 0.60 eV, of which a film 500 nm thick on a mirror, with no reflection at its front, absorbs 47.6 by direct transitions. With only the radiative loss of a perfect absorber with that gap, a film's efficiency would be 14.3%.", "Spin–orbit coupling, which is left out, narrows the least direct gap by 0.15 eV, and may move the onsets by as much.", "The onsets share the error of HSE06's gap. In our tests on 27 semiconductors to which it gave under 1 eV, HSE06 missed the measured gap by 0.2 eV on average."]}, "run_times": {"this_property": ["HSE06 single point with band energies (8 atoms, 80 k-points, bands at 4 k-points): 39 s on 16 vCPUs (Intel Xeon 6975P-C).", "r²SCAN+rVV10 single point with independent-particle optics (8 atoms, 135 k-points, 115 bands, k·p interpolation between the k-points): 1.8 min on 4 vCPUs (AMD EPYC).", "r²SCAN+rVV10 single point with independent-particle optics (8 atoms, 135 k-points, 1 k-point for the optics, 21 empty bands): 60 s on 4 vCPUs (AMD EPYC).", "Together these used 21 vCPU-minutes."]}}